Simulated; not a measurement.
{"series": "Wet etching by water, with no further water molecules: Si(OH)₃ bound to a bridging C", "what_changes": "the group that leaves", "about": "These values are gathered from the members' own records, and the series may have further members that aren't given here. A pair of members is compared in the methods that have both. The methods disagree on it if two put it in opposite orders, each by more than any stated margin, and it's otherwise too close to tell if one is within that margin. Signs are counted likewise. A percentage is null where the mean size is within the margin. Agreement between methods doesn't show that they're right.", "quantities": [{"quantity": "the free-energy barrier at 25 °C, in kJ/mol, as the largest rise from the separate reactants, their complex or an intermediate", "methods_and_checks": ["Each cluster is a free molecule, whose name gives the bond that breaks after a dash, or as atoms 1 and 2 of its SMILES, and one step's rate isn't a film's etch rate. The functionals' values are def2-TZVPD single points by PySCF 2.15.1, in SMD water unless another continuum is named, on B3LYP-D4's structures, which a learned potential proposed, and with B3LYP-D4's vibrations. Any CCSD(T) is Psi4 1.11's DLPNO, with MP2's correction to the basis limit and ωB97M-V's solvation. The separate reactants are the cluster alone, and the etchant with its waters, each at 1 mol/L but for water, which is pure. Every method's barrier is along the path whose top is the lowest found by ωB97M-V, though it may start from a minimum beside that path, and every method's highest free energy is on that same path, which needn't be the lowest by the other methods. These calculations missed their check against measurements. ωB97M-V's barriers are 13 kJ/mol (17%) off on average for molecules in water, and order 49 of 53 clearly different pairs rightly, but its differences are about as far off as the measured ones are large. Against films' etch rates it's 27 kJ/mol (30%) off for Si, Ge and their compounds, and 44 (54%) too low for metals' oxides. It orders only 24 of 35 clear pairs of films rightly, and wrongly makes nitride faster than silica in dilute HF, and Ge slower than Si in H₂O₂."], "members": [{"member": "Si(OH)₃–CH₃", "note": "Direct.", "ωB97M-V": 210.5, "PBE0-D3(BJ)": 202.5, "r²SCAN-D4": 192.4, "LC-ωPBE-D3(BJ)": 210.3, "CCSD(T)": 219.8, "ωB97M-V in C-PCM": 211.0}, {"member": "Si(OH)₃–CH₂SiH₃", "note": "Direct.", "ωB97M-V": 205.9, "PBE0-D3(BJ)": 196.8, "r²SCAN-D4": 187.2, "LC-ωPBE-D3(BJ)": 205.7, "CCSD(T)": 214.3, "ωB97M-V in C-PCM": 205.7}], "agreement": {"margin": 4.0, "all methods": {"on_each_member's_sign": {"agree": 2, "disagree": 0}, "on_each_pair's_order": {"agree": 1, "disagree": 0}}, "PBE0-D3(BJ) against ωB97M-V": {"on_each_member's_sign": {"agree": 2, "disagree": 0}, "on_each_pair's_order": {"agree": 1, "disagree": 0}, "mean_difference": -8.55, "mean_absolute_difference_as_percent_of_the_mean_size": 4.1, "mean_absolute_difference_in_changes_between_members_as_percent_of_their_mean_size": 23.9}, "r²SCAN-D4 against ωB97M-V": {"on_each_member's_sign": {"agree": 2, "disagree": 0}, "on_each_pair's_order": {"agree": 1, "disagree": 0}, "mean_difference": -18.4, "mean_absolute_difference_as_percent_of_the_mean_size": 8.8, "mean_absolute_difference_in_changes_between_members_as_percent_of_their_mean_size": 13.0}, "LC-ωPBE-D3(BJ) against ωB97M-V": {"on_each_member's_sign": {"agree": 2, "disagree": 0}, "on_each_pair's_order": {"agree": 1, "disagree": 0}, "mean_difference": -0.2, "mean_absolute_difference_as_percent_of_the_mean_size": 0.1, "mean_absolute_difference_in_changes_between_members_as_percent_of_their_mean_size": 0.0}, "CCSD(T) against ωB97M-V": {"on_each_member's_sign": {"agree": 2, "disagree": 0}, "on_each_pair's_order": {"agree": 1, "disagree": 0}, "mean_difference": 8.85, "mean_absolute_difference_as_percent_of_the_mean_size": 4.3, "mean_absolute_difference_in_changes_between_members_as_percent_of_their_mean_size": 19.6}, "ωB97M-V in C-PCM against ωB97M-V": {"on_each_member's_sign": {"agree": 2, "disagree": 0}, "on_each_pair's_order": {"agree": 1, "disagree": 0}, "mean_difference": 0.15, "mean_absolute_difference_as_percent_of_the_mean_size": 0.2, "mean_absolute_difference_in_changes_between_members_as_percent_of_their_mean_size": 15.2}}}, {"quantity": "the path's highest free energy above the separate reactants at 25 °C, in kJ/mol", "methods_and_checks": ["Each cluster is a free molecule, whose name gives the bond that breaks after a dash, or as atoms 1 and 2 of its SMILES, and one step's rate isn't a film's etch rate. The functionals' values are def2-TZVPD single points by PySCF 2.15.1, in SMD water unless another continuum is named, on B3LYP-D4's structures, which a learned potential proposed, and with B3LYP-D4's vibrations. Any CCSD(T) is Psi4 1.11's DLPNO, with MP2's correction to the basis limit and ωB97M-V's solvation. The separate reactants are the cluster alone, and the etchant with its waters, each at 1 mol/L but for water, which is pure. Every method's barrier is along the path whose top is the lowest found by ωB97M-V, though it may start from a minimum beside that path, and every method's highest free energy is on that same path, which needn't be the lowest by the other methods. These calculations missed their check against measurements. ωB97M-V's barriers are 13 kJ/mol (17%) off on average for molecules in water, and order 49 of 53 clearly different pairs rightly, but its differences are about as far off as the measured ones are large. Against films' etch rates it's 27 kJ/mol (30%) off for Si, Ge and their compounds, and 44 (54%) too low for metals' oxides. It orders only 24 of 35 clear pairs of films rightly, and wrongly makes nitride faster than silica in dilute HF, and Ge slower than Si in H₂O₂."], "members": [{"member": "Si(OH)₃–CH₃", "ωB97M-V": 210.5, "PBE0-D3(BJ)": 202.5, "r²SCAN-D4": 192.4, "LC-ωPBE-D3(BJ)": 210.3, "CCSD(T)": 219.8, "ωB97M-V in C-PCM": 211.0}, {"member": "Si(OH)₃–CH₂SiH₃", "ωB97M-V": 205.9, "PBE0-D3(BJ)": 196.8, "r²SCAN-D4": 187.2, "LC-ωPBE-D3(BJ)": 205.7, "CCSD(T)": 214.3, "ωB97M-V in C-PCM": 205.7}], "agreement": {"margin": 4.0, "all methods": {"on_each_member's_sign": {"agree": 2, "disagree": 0}, "on_each_pair's_order": {"agree": 1, "disagree": 0}}, "PBE0-D3(BJ) against ωB97M-V": {"on_each_member's_sign": {"agree": 2, "disagree": 0}, "on_each_pair's_order": {"agree": 1, "disagree": 0}, "mean_difference": -8.55, "mean_absolute_difference_as_percent_of_the_mean_size": 4.1, "mean_absolute_difference_in_changes_between_members_as_percent_of_their_mean_size": 23.9}, "r²SCAN-D4 against ωB97M-V": {"on_each_member's_sign": {"agree": 2, "disagree": 0}, "on_each_pair's_order": {"agree": 1, "disagree": 0}, "mean_difference": -18.4, "mean_absolute_difference_as_percent_of_the_mean_size": 8.8, "mean_absolute_difference_in_changes_between_members_as_percent_of_their_mean_size": 13.0}, "LC-ωPBE-D3(BJ) against ωB97M-V": {"on_each_member's_sign": {"agree": 2, "disagree": 0}, "on_each_pair's_order": {"agree": 1, "disagree": 0}, "mean_difference": -0.2, "mean_absolute_difference_as_percent_of_the_mean_size": 0.1, "mean_absolute_difference_in_changes_between_members_as_percent_of_their_mean_size": 0.0}, "CCSD(T) against ωB97M-V": {"on_each_member's_sign": {"agree": 2, "disagree": 0}, "on_each_pair's_order": {"agree": 1, "disagree": 0}, "mean_difference": 8.85, "mean_absolute_difference_as_percent_of_the_mean_size": 4.3, "mean_absolute_difference_in_changes_between_members_as_percent_of_their_mean_size": 19.6}, "ωB97M-V in C-PCM against ωB97M-V": {"on_each_member's_sign": {"agree": 2, "disagree": 0}, "on_each_pair's_order": {"agree": 1, "disagree": 0}, "mean_difference": 0.15, "mean_absolute_difference_as_percent_of_the_mean_size": 0.2, "mean_absolute_difference_in_changes_between_members_as_percent_of_their_mean_size": 15.2}}}, {"quantity": "the free energy of the whole reaction with the neutral reagent, between separate molecules with no explicit water at 25 °C, in kJ/mol", "methods_and_checks": ["Each cluster is a free molecule, whose name gives the bond that breaks after a dash, or as atoms 1 and 2 of its SMILES, and one step's rate isn't a film's etch rate. The functionals' values are def2-TZVPD single points by PySCF 2.15.1, in SMD water unless another continuum is named, on B3LYP-D4's structures, which a learned potential proposed, and with B3LYP-D4's vibrations. Any CCSD(T) is Psi4 1.11's DLPNO, with MP2's correction to the basis limit and ωB97M-V's solvation. The separate reactants are the cluster alone, and the etchant with its waters, each at 1 mol/L but for water, which is pure.", "Against eight measured equilibria, ωB97M-V's net reactions are 28 kJ/mol (109%) too favourable for the four in which HF replaces a borate's OH, and 6 (47%) off on average for the rest."], "members": [{"member": "Si(OH)₃–CH₃", "ωB97M-V": -99.2, "PBE0-D3(BJ)": -93.7, "r²SCAN-D4": -103.7, "LC-ωPBE-D3(BJ)": -94.5, "CCSD(T)": -100.1, "ωB97M-V in C-PCM": -107.6}, {"member": "Si(OH)₃–CH₂SiH₃", "ωB97M-V": -95.7, "PBE0-D3(BJ)": -90.2, "r²SCAN-D4": -100.4, "LC-ωPBE-D3(BJ)": -89.5, "CCSD(T)": -96.1, "ωB97M-V in C-PCM": -101.7}], "agreement": {"margin": 4.0, "all methods": {"on_each_member's_sign": {"agree": 2, "disagree": 0}, "on_each_pair's_order": {"agree": 0, "disagree": 0, "too_close_to_tell": 1}}, "PBE0-D3(BJ) against ωB97M-V": {"on_each_member's_sign": {"agree": 2, "disagree": 0}, "on_each_pair's_order": {"agree": 0, "disagree": 0, "too_close_to_tell": 1}, "mean_difference": 5.5, "mean_absolute_difference_as_percent_of_the_mean_size": 5.6, "mean_absolute_difference_in_changes_between_members_as_percent_of_their_mean_size": null}, "r²SCAN-D4 against ωB97M-V": {"on_each_member's_sign": {"agree": 2, "disagree": 0}, "on_each_pair's_order": {"agree": 0, "disagree": 0, "too_close_to_tell": 1}, "mean_difference": -4.6, "mean_absolute_difference_as_percent_of_the_mean_size": 4.7, "mean_absolute_difference_in_changes_between_members_as_percent_of_their_mean_size": null}, "LC-ωPBE-D3(BJ) against ωB97M-V": {"on_each_member's_sign": {"agree": 2, "disagree": 0}, "on_each_pair's_order": {"agree": 0, "disagree": 0, "too_close_to_tell": 1}, "mean_difference": 5.45, "mean_absolute_difference_as_percent_of_the_mean_size": 5.6, "mean_absolute_difference_in_changes_between_members_as_percent_of_their_mean_size": null}, "CCSD(T) against ωB97M-V": {"on_each_member's_sign": {"agree": 2, "disagree": 0}, "on_each_pair's_order": {"agree": 0, "disagree": 0, "too_close_to_tell": 1}, "mean_difference": -0.65, "mean_absolute_difference_as_percent_of_the_mean_size": 0.7, "mean_absolute_difference_in_changes_between_members_as_percent_of_their_mean_size": null}, "ωB97M-V in C-PCM against ωB97M-V": {"on_each_member's_sign": {"agree": 2, "disagree": 0}, "on_each_pair's_order": {"agree": 0, "disagree": 0, "too_close_to_tell": 1}, "mean_difference": -7.2, "mean_absolute_difference_as_percent_of_the_mean_size": 7.4, "mean_absolute_difference_in_changes_between_members_as_percent_of_their_mean_size": null}}}]}